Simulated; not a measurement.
{"formula": "Ta2CN", "space_group": "P4/mmm", "property": "plasma frequency and Fermi velocity", "method": {"name": "r²SCAN", "program": "The DFT code and BoltzTraP2 26.3.1", "known_error": "In our tests on 28 metals, its plasma frequencies missed the measured ones by 13% in the median and were mostly too high, most of all in the magnets Fe and FeSn, at 1.7 and 2.6 times the measured."}, "notes": ["BoltzTraP2 interpolated the bands from 396 irreducible k-points. The sums over the Fermi surface are at 300 K, without spin–orbit coupling. The plasma frequency is Drude's, unscreened. All electrons are taken to have one mean free path λ, which isn't calculated. Correlations that make electrons heavier are left out."], "values": {"plasma_frequency_eV": 9.39, "rms_fermi_velocity_1e5_m_per_s": 10.1, "resistivity_times_mean_free_path_1e-16_ohm_m2": 5.73, "lowest_plasma_frequency_eV": 9.22, "highest_plasma_frequency_eV": 9.47, "resistivity_times_mean_free_path_along_best_axis_1e-16_ohm_m2": 5.73, "resistivity_times_mean_free_path_along_worst_axis_1e-16_ohm_m2": 5.73}, "structure": {"cell": {"a": 3.129, "c": 4.434}, "sites": [["Ta", "1a", 0, 0, 0], ["Ta", "1d", 0.5, 0.5, 0.5], ["C", "1b", 0, 0, 0.5], ["N", "1c", 0.5, 0.5, 0]], "relaxed_in": "r²SCAN", "starting_structure": "an ordered model of a disordered alloy, made by putting other elements into a structure from the Materials Project or the Crystallography Open Database and relaxing it with the learned potential PET-OMat"}, "ground_state": {"method": "r²SCAN", "program": "dft", "energy_above_hull_meV_per_atom": 178, "magnetic_order": "none"}, "notes_on_the_results": {"notes": ["The plasma frequency is 9.47 eV in the ab plane and 9.22 along c, with a root mean square of 9.39.", "The resistivity times λ is 5.73 × 10⁻¹⁶ Ω m² in the ab plane and 5.73 along c, with a harmonic mean of 5.73.", "The remaining notes are on the crystal's structure and ground state.", "Another structure of this formula, one from the Materials Project in space group I4_1/amd, lies 20 meV per atom below the crystal."]}, "run_times": {"this_property": ["r²SCAN single point with band energies, 3 runs (4 atoms, 972 k-points): from 6 s (bands at 168 k-points) to 9 s (bands at 320 k-points) on 4 vCPUs (AMD EPYC), summing to 22 s.", "BoltzTraP2, band interpolation and Boltzmann transport, 2 runs (4 atoms, 6 bands): 9 s (168 irreducible k-points) and 11 s (396 irreducible k-points) on 4 vCPUs (AMD EPYC).", "Together these used 2.8 vCPU-minutes."]}}